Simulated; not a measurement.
{"material": "amorphous Ge₅₅Si₄₅ oxide", "nominal_atomic_percent": {"Ge": 18.33, "O": 66.67, "Si": 15.0}, "how_its_cells_were_made": "The learned potential PET-MAD-S 1.6 cooled 6 melts of about 100 atoms (starting temperature 3900 to 4400 K) at 86 to 97 K/ps, with its pressure corrected to DFT's, to 45% of their starting temperature, and then to 300 K in a few ps. VASP, in r²SCAN+rVV10 without spin, then relaxed each glass's atoms and volume at 0 K. Springs kept the hot anions from pairing. So fast a quench leaves more disorder than a real glass has, and the composition may really crystallise or unmix.", "cell": "Number 5 of 6. One cell's values scatter about the glass's.", "atoms_in_the_cell": {"Ge": 18, "O": 66, "Si": 15}, "structure": {"method": "A learned potential's quench, last relaxed in r²SCAN+rVV10 by our DFT code.", "cubic_cell_side_angstrom": 11.404, "positions_angstrom": {"Ge": [[5.87, 7.54, 11.23], [7.87, 5.87, 7.94], [5.03, 1.8, 7.25], [8.95, 8.03, 6.09], [9.77, 3.75, 6.82], [7.05, 0.15, 1.89], [0.91, 0.25, 9.82], [4.96, 10.48, 8.74], [4.47, 4.63, 3.54], [2.1, 6.42, 6.74], [0.53, 2.02, 5.25], [1.2, 4.17, 10.71], [6.07, 6.84, 5.06], [5.44, 1.61, 4.17], [2.49, 2.48, 8.47], [2.73, 11.36, 4.75], [7.69, 8.98, 9.04], [3.56, 7.56, 9.12]], "O": [[3.7, 2.35, 9.72], [6.84, 4.53, 8.27], [3.6, 2.85, 7.16], [3.5, 6.41, 7.78], [11.02, 1.19, 10.52], [5.04, 8.09, 5.68], [4.34, 0.27, 4.16], [5.28, 5.3, 4.96], [1.76, 4.91, 5.95], [2.11, 0.04, 11.04], [3.96, 1.62, 0.7], [7.57, 7.16, 9.01], [2.81, 5.15, 3.47], [9.62, 4.41, 5.19], [10.71, 10.12, 2.89], [6.69, 8.9, 10.59], [5.27, 5.2, 2.13], [1.35, 3.68, 9.02], [8.77, 8.44, 1.97], [6.12, 10.13, 2.28], [8.55, 8.75, 4.57], [10.92, 0.92, 4.36], [4.91, 8.06, 1.18], [0.25, 5.66, 3.91], [3.74, 10.47, 1.34], [0.08, 1.01, 1.75], [2.98, 9.9, 5.65], [9.14, 6.34, 3.47], [3.89, 9.13, 8.48], [0.2, 10.16, 9.37], [0.47, 5.7, 10.45], [8.58, 2.69, 7.51], [10.59, 9.56, 0.38], [4.7, 11.09, 10.36], [0.76, 6.71, 7.84], [5.28, 3.84, 11.25], [7.4, 3.77, 1.22], [5.94, 2.03, 5.78], [0.17, 3.35, 0.44], [8.87, 8.91, 7.5], [2.02, 7.72, 9.91], [6.88, 1.21, 3.29], [10.72, 7.82, 9.75], [1.11, 3.2, 4.1], [6.73, 7.29, 3.51], [11.2, 2.74, 6.69], [9.51, 5.22, 7.82], [8.97, 9.85, 9.84], [6.86, 1.23, 0.51], [8.67, 11.02, 1.63], [9.32, 2.15, 0.86], [1.68, 11.13, 3.38], [2.48, 7.43, 5.34], [10.28, 6.97, 5.74], [3.95, 8.83, 3.43], [6.57, 10.06, 8.21], [1.61, 0.97, 8.4], [4.73, 6.8, 10.12], [7.5, 6.68, 6.25], [6.2, 2.01, 8.51], [1.96, 1.15, 5.76], [2.74, 4.03, 0.11], [4.4, 0.21, 7.53], [6.79, 6.12, 0.27], [4.49, 2.91, 3.52], [7.98, 2.94, 10.14]], "Si": [[9.67, 9.77, 1.69], [10.87, 1.91, 0.56], [8.3, 7.71, 3.31], [4.68, 9.38, 2.07], [3.93, 2.97, 11.19], [3.65, 0.11, 0.11], [3.61, 8.57, 5.0], [10.45, 9.35, 10.18], [6.17, 4.75, 0.87], [7.86, 2.51, 0.31], [1.52, 4.74, 4.34], [7.43, 3.03, 8.63], [0.13, 0.1, 3.08], [0.65, 6.97, 9.45], [10.19, 5.81, 4.57]]}}, "density": {"method": "The volume that VASP's r²SCAN+rVV10 gave after the learned potential's quench.", "known_error": "It was 4% from the measured density (root mean square) in 45 oxide glasses and dense films.", "g_per_cm3": 3.12}, "thermal_conductivity": {"method": "Calculated by the harmonic theory of Allen and Feldman, in r²SCAN+rVV10 without spin, by our plane-wave PAW DFT code. That relaxed the cell's atoms again at its volume, to 0.003 eV/Å, and found its force constants by perturbation theory, at 500 eV and Γ. They were interpolated to 4×4×4 wavevectors, with the long-ranged forces of the Born charges. A mode's diffusivity sums its couplings to the others by the heat flux, and we gave that sum's delta function a Gaussian's standard deviation of 1.4 meV, which is four spacings of the lower half of the modes. The modes have Bose–Einstein statistics, and the structure is frozen at every temperature. Anharmonicity, the long free paths of sound waves, any electrons' heat and a film's interfaces are left out.", "known_error": "It usually reads low, and it failed its check on films. For about 55 bulk oxide glasses at room temperature, it gave a median 0.8 of the measured value, and 0.65 to 1.1 for eight in ten. About a quarter of those were measured as diffusivities, which we multiplied by our own heat capacities. For 19 oxide and nitride films the median was 0.8 too, but that range was 0.5 to 1.6, and it predicted the changes between one laboratory's films no better than assuming none. In–Zn and In–Ga–Zn oxides read 0.45 to 0.75, and no oxide of Hf or Zr could be checked. Other temperatures are nearly unchecked, and the cold values can be much lower still, as Si₃N₄'s was at 100 K.", "at_300_k_w_per_m_k": 0.638, "along_x_y_and_z_at_300_k_w_per_m_k": [0.686, 0.644, 0.583], "by_temperature_w_per_m_k": {"100 K": 0.389, "150 K": 0.495, "200 K": 0.56, "250 K": 0.604, "300 K": 0.638, "400 K": 0.684, "500 K": 0.713, "600 K": 0.732}}, "dielectric_response": {"method": "Perturbation theory in r²SCAN+rVV10 by our DFT code, on a shifted 2×2×2 mesh, with the ions' part from the harmonic modes at Γ. One soft mode can dominate that part in a cell.", "known_error": "These weren't themselves checked against measurements. In 356 oxide cells both constants were a median 2% above those of a method in VASP, whose static constant erred by about 25% against measured oxides. That one was 1.6 to 1.8 times too high for five of nine films with much La or Zr, and only 0.4 to 0.6 of the four highest measured constants, those of Nb₂O₅, SrTa₂O₆, LaLuO₃ and a bismuth borate.", "electronic_dielectric_constant": 2.45, "static_dielectric_constant": 4.69, "mean_born_charges_e": {"Ge": 3.19, "O": -1.62, "Si": 3.31}}, "run_times": ["r²SCAN+rVV10 relaxation, perturbation theory with a field and Allen–Feldman sums in our DFT code (99 atoms): 537 s on 16 vCPUs (AMD EPYC)."]}